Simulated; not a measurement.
{"formula": "Y2HfIr4Si3", "space_group": "P-4m2", "property": "electric field gradients and quadrupole couplings", "method": {"name": "r²SCAN", "program": "dft", "known_error": "These runs use's own PAW data, which differ from the ground state's."}, "notes": ["The gradients are for atoms at rest. Vzz is the tensor's principal value of largest size. A coupling is the size of eQVzz/h, for the isotope's tabulated quadrupole moment Q (Stone, IAEA, INDC(NDS)-0833, 2021). A site's number counts its element's sites in the structure's order.", "Spin–orbit coupling is left out, which can move the gradients at and beside Hf and Ir. In our tests it moved some heavy elements' by next to nothing, and Bi's in Bi₂Se₃ by over half."], "caution": "Some of these results are doubtful; see the notes after them.", "structure": {"cell": {"a": 4.07, "c": 10.625}, "sites": [["Y", "2g", 0, 0.5, 0.2679], ["Hf", "1a", 0, 0, 0], ["Ir", "1c", 0.5, 0.5, 0.5], ["Ir", "1d", 0, 0, 0.5], ["Ir", "2g", 0, 0.5, 0.8476], ["Si", "1b", 0.5, 0.5, 0], ["Si", "2g", 0, 0.5, 0.6226]], "relaxed_in": "r²SCAN", "starting_structure": "a calculated one from the Alexandria database"}, "values": {"sites": {"Y": {"Vzz_1e21_V_per_m2": 3.87, "asymmetry": 0.1}, "Hf": {"Vzz_1e21_V_per_m2": 8.6, "asymmetry": 0.0, "isotope": "177Hf", "quadrupole_coupling_size_MHz": 701, "highest_NQR_line_MHz": 150}, "Ir1": {"Vzz_1e21_V_per_m2": 15.8, "asymmetry": 0.0, "Vzz_axis": "along c", "isotope": "191Ir", "quadrupole_coupling_size_MHz": 312, "highest_NQR_line_MHz": 156}, "Ir2": {"Vzz_1e21_V_per_m2": 11.8, "asymmetry": 0.0, "Vzz_axis": "along c", "isotope": "191Ir", "quadrupole_coupling_size_MHz": 234, "highest_NQR_line_MHz": 117}, "Ir3": {"Vzz_1e21_V_per_m2": 42.7, "asymmetry": 0.16, "Vzz_axis": "at right angles to c", "isotope": "191Ir", "quadrupole_coupling_size_MHz": 843, "highest_NQR_line_MHz": 423}, "Si1": {"Vzz_1e21_V_per_m2": 1.73, "asymmetry": 0.0}, "Si2": {"Vzz_1e21_V_per_m2": -2.44, "asymmetry": 0.13}}}, "ground_state": {"method": "r²SCAN", "program": "dft", "energy_above_hull_meV_per_atom": 22, "magnetic_order": "none"}, "notes_on_the_results": {"notes": ["By Löwdin's projections in the DFT code, Ir1's d orbitals hold 8.13 electrons, and dxy + dx²−y² − (dxz + dyz)/2 − dz² is −0.21, with z along the axis of Vzz; Ir2's d orbitals hold 8.10 electrons, and dxy + dx²−y² − (dxz + dyz)/2 − dz² is −0.14, with z along the axis of Vzz; Ir3's d orbitals hold 8.11 electrons, and dxy + dx²−y² − (dxz + dyz)/2 − dz² is −0.04, with z along the axis of Vzz. These counts move charge from anions to cations, so they compare only between sites with like neighbours, and to about 0.03 electron. A positive imbalance makes Vzz more positive, but uneven p orbitals, which aren't counted, often outweigh it.", "The gradient at Ir1, Ir2 and Ir3 is less sure than the known error says.", "At Y, Hf, Si1 and Si2, a coarser mesh of k-points may change the gradient by up to a quarter, or by 0.04 × 10²¹ V/m² where it is small."]}, "run_times": {"this_property": ["r²SCAN single point with electric field gradients (10 atoms, 2,250 k-points): 3.3 min on 4 vCPUs (Intel Xeon).", "r²SCAN single point with electric field gradients on a coarser k-mesh as a check (10 atoms, 1,024 k-points): 96 s on 4 vCPUs (Intel Xeon).", "r²SCAN single point (10 atoms, 486 k-points): 27 s on 4 vCPUs (AMD EPYC).", "Together these used 21 vCPU-minutes."]}}